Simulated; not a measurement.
{"formula": "InNbO4", "space_group": "Cmcm", "property": "orbital make-up of the electronic states", "method": {"name": "r²SCAN, with Löwdin's projections of the states", "program": "our DFT code", "known_error": "In our tests on 61 crystals, our DFT code and VASP agreed within 0.05 eV on a centre and 1 point on a share nine times in ten, but another choice of orbitals often changes a share by 10 to 60% of itself, and typically moves a centre by 0.1 eV, or by 0.3 for an early metal's d and 0.7 for a metal's p."}, "notes": ["Our DFT code projects the states on free atoms' orbitals, made orthogonal by Löwdin's method, and our own script averages over energy, so counts and shares are approximate.", "A shell's centre is the mean energy of the middle 80% of its filled states, over all its element's atoms, and its marks are the means around their 10% and 90% points. Its count includes its share of the bonds, so a formally empty shell has one too.", "What a shell has below the lowest energy that is counted, as in the 2s bands of N, O and F, is left out, so its count can be short.", "Energies are from the valence-band top, and states are counted down to −12 eV, or −17 for In 5s. A shell may have gaps between its marks, so its centre is a mean and needn't be a level. Weight in a distant band can pull a mark far out, and the centre too.", "The shares of the highest filled and the lowest empty state are means over any states that are degenerate with them. Those within 0.3 eV can differ, since a flatter band nearby can outweigh that state.", "These states are calculated without spin–orbit coupling, which would split In 5p.", "The remaining notes are on the crystal's structure and ground state.", "In a wide-gap oxide of Ti, V, Nb, Ta, Mo or W, the gap in r²SCAN is typically 0 to 15% below the measured edge of absorption, by our tests."], "caution": "Some of these results are doubtful; see the notes after them.", "structure": {"cell": {"a": 6.006, "b": 8.875, "c": 6.652}, "sites": [["In", "4a", 0, 0, 0], ["Nb", "4c", 0, 0.3565, 0.25], ["O", "8f", 0, 0.2372, 0.0313], ["O", "8g", 0.2374, 0.978, 0.25]], "relaxed_in": "r²SCAN", "starting_structure": "a calculated one from the Alexandria database"}, "values": {"filled_shells": {"In 5s": {"electrons_per_atom": 0.5, "centre_eV": -4.95, "lower_mark_eV": -5.2, "upper_mark_eV": -3.0}, "In 5p": {"electrons_per_atom": 0.7, "centre_eV": -3.27, "lower_mark_eV": -4.3, "upper_mark_eV": -1.4}, "Nb 4d": {"electrons_per_atom": 2.6, "centre_eV": -2.93, "lower_mark_eV": -4.5, "upper_mark_eV": -1.6}, "O 2p": {"electrons_per_atom": 4.8, "centre_eV": -1.92, "lower_mark_eV": -4.2, "upper_mark_eV": -0.6}}, "shares_within_0.3_eV_of_the_valence_band_top_percent": {"O 2p": 96, "Nb 4d": 2, "the rest": 2}, "shares_within_0.3_eV_of_the_conduction_band_bottom_percent": {"In 5s": 30, "Nb 4d": 16, "O 2p": 9, "In 5p": 3, "the rest": 42}, "shares_of_the_highest_filled_state_percent": {"O 2p": 97, "the rest": 2}, "shares_of_the_lowest_empty_state_percent": {"In 5s": 29, "O 2p": 10, "Nb 4d": 7, "the rest": 55}}, "ground_state": {"method": "r²SCAN", "program": "our DFT code", "energy_above_hull_meV_per_atom": 137, "magnetic_order": "none"}, "notes_on_the_results": {"notes": ["The rest of the states lies in shells that aren't named, such as most elements' outer s, or in no orbital, as between the atoms. At the conduction-band bottom it is so large that the named shells are a poor description. Most metals' empty p shells aren't projected on, so their neighbours' counts and shares take in part of that weight.", "The remaining notes are on the crystal's structure and ground state.", "The crystal lies 137 meV per atom above another structure of this formula, a measured one (COD 1524100) in space group P2/c."]}, "run_times": {"this_property": ["Our DFT code, r²SCAN single point with density of states (12 atoms, 100 k-points, 1,089-point k-mesh for the density of states): 14 s on 16 vCPUs (AMD EPYC)."]}}